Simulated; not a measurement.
{"step": "C2H2* → 2 CH*", "face": "NiSi(010)", "about": "Part of a network of reactions for the thermal atomic layer deposition of NiSi on itself. The slab was cut from the crystal at rev-vdW-DF2's lattice (a = 5.156, b = 3.364, c = 5.600 Å), and is 6.7 Å thick, with its lowest 40% of atoms held and Ni and Si outermost. In rev-vdW-DF2 its surface energy is 16% above that of the lowest face that was tried, (111), at chemical potentials midway between those of the film's equilibria with its two neighbouring solids. In rev-vdW-DF2's tests of this slab with Cl, CO and an adatom, a finer k-mesh than the energies' moved an energy of adsorption by up to 0.01 eV (0.9%), a wider cell (where the site was the same) by 0.05 eV (3.9%), and more held layers by 0.03 eV (2.3%), where the percentages are of those energies' mean size. Large adsorbates in the wide cell also shift the top atoms sideways, by up to 0.5 Å, which those tests don't cover. ", "method": "Plane-wave PAW DFT in our DFT code. rev-vdW-DF2 made the structures and vibrations, from starts that learned potentials proposed, and r²SCAN+rVV10, optB88-vdW and RPBE are single points on those structures. optB88-vdW is close kin to rev-vdW-DF2, so their agreement shows little, and RPBE has no dispersion, so it binds large fragments too weakly. A star marks what is adsorbed. Each fragment is alone in its cell on a clean face, where a film that grows is crowded and rough. Energies are electronic, with no zero-point energy unless they say so. The slab is Ni40Si40, with its lowest 32 atoms held, in a cell of 1.16 nm² by 22.5 Å, with a dipole correction. Its k-mesh is 2×2 shifted for structures and 3×3 shifted for energies, which are extrapolated from a Gaussian smearing of 0.2 eV. Each energy had a search for lower electronic states. rev-vdW-DF2's also tested for a magnet, and the other methods have spin only where it found one. Wavenumbers are with the slab held still, so by the reduced mass the stretch of a bond to one of its atoms is too low, by up to about half where that atom is much the lighter. Reactants and products are each at their lowest found, and apart, from runs that aren't among those timed here. Free molecules and solids were relaxed in rev-vdW-DF2 too, in cells and meshes of their own, and each method has one cutoff for them and the slab. Atoms count as bonded within 1.22 times the sum of their covalent radii plus 0.1 Å, and hollows of different stacking aren't told apart.", "search": "The learned potential PET-MAD began 18 scans and 40 guesses with the bonds half made, and refined the lowest, which it also tried at 24 other places. Another learned potential climbed from 32 copies of the lowest tops. DFT tried 1 of the lowest paths, and a lower one may exist. Moves between sites and conformers are taken to be faster than the step. One calculator jumped between all these structures, which is the likely cause of any warning on its trajectory's energy.", "known_errors": ["Against 15 barriers of small molecules on Ru, Rh, Ir and NiAl, derived from measurements (three are those of functionals that match molecular beams, one of them RPBE), the mean absolute error was 0.41 eV (46% of the mean size) in rev-vdW-DF2, 0.50 (55%) in r²SCAN+rVV10, 0.35 (39%) in optB88-vdW and 0.16 (18%) in RPBE. On average rev-vdW-DF2 put the 7 from the gas 0.56 eV (77%) too low, the 5 splittings on the surface 0.29 eV (31%) too low and the 3 recombinations 0.28 eV (22%) too high. In rev-vdW-DF2, 29 differences between them of over 0.2 eV (0.87 on average) were 58% off, and 86% had the right sign. So rev-vdW-DF2 missed our pass mark (0.2 eV and 25%, with differences under 50% off and 85% right in sign). RPBE met it. Trends between faces are barely tested. No measured case had a halogen, a precursor or a large ligand, or was on Mo or a silicide.", "A random 162 steps were searched again on PET-MAD alone, about three times as hard and from another seed. In rev-vdW-DF2 its top was over 0.1 eV lower (about 14% of a typical barrier) in 24, and that much higher in 11. Only 10 of the lower ones were converged saddles that lead to the products, and those were at most 0.5 eV lower.", "As a test of the program alone, VASP made r²SCAN+rVV10 single points on the same structures for 1099 steps of smaller fragments without spin. Its barriers differed from our DFT code's by a mean 0.004 eV (0.6% of their mean size), and by at most 0.03."], "outcome": "The top is a saddle that was converged on DFT's forces, with a negative curvature along its mode. DFT relaxations from its two sides gave the structures before and after it. Those could stop at 0.05 eV/Å, so either may be a shelf and no true minimum.", "top_above_the_reactants_eV": {"rev-vdW-DF2": 1.13, "r²SCAN+rVV10": 1.21, "optB88-vdW": 1.16, "RPBE": 1.19, "range": "0.08 eV, 7% of their mean size (0.08 eV without RPBE)"}, "top_above_the_free_molecule_eV": {"rev-vdW-DF2": -1.63, "r²SCAN+rVV10": -1.9, "optB88-vdW": -1.53, "RPBE": -0.95, "range": "0.95 eV, 63% of their mean size (0.37 eV without RPBE)", "signs": "agree"}, "reaction_energy_eV": {"rev-vdW-DF2": 0.01, "r²SCAN+rVV10": -0.09, "optB88-vdW": -0.01, "RPBE": 0.07, "range": "0.16 eV, of values near zero (0.10 eV without RPBE)", "signs": "differ, but only by RPBE's"}, "rates": {"about": "By transition-state theory, at kT/h over the highest in free energy of the top and the two sides, with no tunnelling, diffusion or count of equivalent paths. Where two fragments meet, a constant is per site, and is to be multiplied by both coverages. The adsorbate's atoms vibrate harmonically on a rigid slab, with imaginary modes and those under 50 cm⁻¹ raised to that, which understates the entropy of what is loosely bound.", "°C": [200, 300, 400], "forward": {"rev-vdW-DF2_zero_point_change_to_the_top_eV": -0.08, "rev-vdW-DF2_prefactor_over_the_top_at_300_°C_per_s": "5.1e+12", "log10_rate_constant_per_s": {"rev-vdW-DF2": [1.5, 3.5, 4.9], "r²SCAN+rVV10": [0.6, 2.8, 4.3], "optB88-vdW": [1.2, 3.3, 4.7], "RPBE": [0.9, 3.0, 4.5], "range": [0.9, 0.7, 0.6], "range_without_RPBE": [0.9, 0.7, 0.6]}}, "backward": {"rev-vdW-DF2_zero_point_change_to_the_top_eV": 0.01, "rev-vdW-DF2_prefactor_over_the_top_at_300_°C_per_s": "5.0e+12", "log10_rate_constant_per_s": {"rev-vdW-DF2": [0.7, 2.8, 4.3], "r²SCAN+rVV10": [-1.2, 1.2, 2.9], "optB88-vdW": [0.2, 2.4, 3.9], "RPBE": [0.7, 2.8, 4.3], "range": [1.9, 1.6, 1.4], "range_without_RPBE": [1.9, 1.6, 1.4]}}, "from_the_gas": {"about": "Of an ideal gas that is trapped at every collision, and then either leaves or takes this step, on 15 sites a nm².", "collisions_per_site_and_s_at_10_Pa": [16000.0, 14000.0, 13000.0], "log10_chance_per_collision": {"rev-vdW-DF2": [0.0, 0.0, 0.0], "r²SCAN+rVV10": [0.0, 0.0, 0.0], "optB88-vdW": [0.0, 0.0, 0.0], "RPBE": [0.0, 0.0, 0.0], "range": [0.0, 0.0, 0.0], "range_without_RPBE": [0.0, 0.0, 0.0]}}}, "in_rev-vdW-DF2": {"apart": {"C2H2*": "C to 1 Ni and 1 Si (×2)", "CH*": "C to 1 Ni and 2 Si"}, "along_the_path": {"before": {"eV_against_the_top_on_the_structures_mesh": -0.92, "parting_C1–C3_Å": 1.44, "bonded": "C to 1 Ni and 1 Si (×2)"}, "top": {"eV_against_the_top_on_the_structures_mesh": 0.0, "parting_C1–C3_Å": 2.19, "bonded": "C to 2 Ni and 1 Si; C to 1 Ni and 2 Si"}, "after": {"eV_against_the_top_on_the_structures_mesh": -0.05, "parting_C1–C3_Å": 2.6, "bonded": "C to 2 Ni and 1 Si; C to 1 Ni and 2 Si"}}, "at_the_top": {"bonds_to_the_slab_Å": {"C1–Si(s)": [1.88], "C1–Ni(s)": [1.99, 2.02], "C3–Si(s)": [1.91, 1.91], "C3–Ni(s)": [2.12]}, "own_bonds_Å": {"C1–H2": 1.1, "C3–H4": 1.1}, "bader_charge_e": -2.23, "bader_charges_e": {"C1": -0.95, "H2": 0.06, "C3": -1.4, "H4": 0.06}, "work_function_eV": {"clean": 5.01, "with_it": 4.71}, "d_band_centre_of_the_bonded_atoms_when_clean_eV": -1.77, "largest_move_of_a_slab_atom_Å": 0.28, "wavenumbers_cm-1": "161i 331 460 508 562 571 771 836 903 919 2995 3001", "structure_Å": "C1 0.00 0.00 1.05; H2 0.22 0.04 2.13; C3 -1.24 -1.81 1.03; H4 -1.27 -1.82 2.12; Si(s) -0.73 1.44 0.09; Ni(s) 0.65 -1.62 0.10; Ni(s) 1.48 0.67 -0.15; Si(s) -0.81 -3.42 0.09; Si(s) -2.66 -1.02 0.01"}}, "notes": ["No barrier was sought between the gas and its adsorbed state."], "run_times": ["a search for a fragment's poses with the learned potential PET-MAD (84 atoms): 178 s on 16 vCPUs (AMD EPYC).", "a search for a step's saddles with the learned potential PET-MAD (84 atoms): 1,005 s on 16 vCPUs (AMD EPYC).", "rev-vdW-DF2 search for a saddle and its ends in our DFT code, with the learned potential PET-MAD choosing the steps (84 atoms): 263 s on 16 vCPUs (AMD EPYC).", "rev-vdW-DF2 relaxation of a slab in our DFT code (80 atoms): 40 s on 16 vCPUs (Intel Xeon).", "rev-vdW-DF2 single point on a slab in our DFT code, with a search for lower electronic states, 3 runs (80 to 84 atoms): 25 to 573 s each on 16 vCPUs (AMD EPYC, Intel Xeon).", "r²SCAN+rVV10 single point on a slab in our DFT code, with a search for lower electronic states, 2 runs (80 to 84 atoms): 157 to 243 s each on 16 vCPUs (AMD EPYC, Intel Xeon).", "optB88-vdW single point on a slab in our DFT code, with a search for lower electronic states, 2 runs (80 to 84 atoms): 48 to 53 s each on 16 vCPUs (AMD EPYC, Intel Xeon).", "RPBE single point on a slab in our DFT code, with a search for lower electronic states, 2 runs (80 to 84 atoms): 28 to 146 s each on 16 vCPUs (AMD EPYC, Intel Xeon).", "searches for saddles and their ends with a learned potential, and not DFT (84 atoms): 18 s on one shared H100.", "rev-vdW-DF2 force constants of an adsorbate by finite differences in our DFT code (84 atoms): 521 s on 16 vCPUs (AMD EPYC)."]}